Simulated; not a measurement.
{"material": "amorphous SiO₂/largely crystalline HfO₂ with an oxide layer of 50% La and 50% Y", "family": "dipole layers between amorphous silica and largely crystalline hafnia", "design": {"dopant": "Y", "codopant": "La", "share": 50}, "added_cations_1e14_per_cm2": {"La": 3.63, "Y": 3.63}, "method": "Learned potentials made this structure. NEP89 quenched the two films, and PET-MAD relaxed them, and then, with every mass set to 25 u, melted the middle of the stack at 5000 K, held it at 3200 K for 4.5 ps, cooled it to 1400 K in 9 ps and then to 100 K, and relaxed it. r²SCAN at 500 eV (PAW, Γ point, dipole correction) then relaxed it for up to 12 steps, towards 0.12 eV/Å. Atoms tagged 0 stayed where the potentials put them, and those tagged 2 moved as one body. The undoped stacks' and crystalline oxides' values were calculated beforehand in the DFT code, with the same PAW files. A threshold shift is the vacuum step of a blank, which is the same stack with a layer of HfO₂, less this stack's.", "check_against_measurements": "This method missed its check: for six elements, differences between mean shifts were 0.32 V off, where 0.25 was allowed and predicting no change gives 0.44. That supports a large change's direction, and not its size. The other quantities are unchecked. Measured with Y alone, in other stacks: −0.14 V for 0.1 nm of its oxide, and −0.22 V for 0.7 nm (Zheng et al., IEEE Transactions on Electron Devices, 2022).", "limits": "There is no silicon channel, gate metal or fixed charge, and the layer was put at the interface by hand. The potentials have no explicit long-range electrostatics. PET-MAD's energies favour large dipoles more than r²SCAN's do, so it probably exaggerates differences between layers. The slab's free faces can set its gap. The melt's height is fixed by an assumed volume for each oxide, which the added thickness mostly repeats.", "note": "This is one small glass. Its step scatters from glass to glass by 0.6 to 1.2 V, depending on the layer, so only the mean of many is a prediction. A state's shares are as the DFT code divides it among the atoms, and another division would give other shares.", "zero_of_the_shifts": "The blank only adds HfO₂ to HfO₂, which should shift nothing, yet its vacuum step lies 0.26 ± 0.05 V from that of the stack with no layer, for an unknown cause. So the zero of these shifts is unsure by about that much, and those from the blank were mostly more negative than the measured ones.", "threshold_shift_of_all_cells_V": {"mean": -0.47, "standard_error": 0.073, "cells": 127, "mean_from_the_stack_with_no_layer": -0.209}, "r2SCAN": {"vacuum_step_hafnia_less_silica_eV": -0.648, "slab_gap_eV": 4.165, "highest_filled_state_shares": {"Si": 0.0, "O": 0.92, "Hf": 0.01, "Y": 0.03, "La": 0.04}, "lowest_empty_state_shares": {"Si": 0.0, "O": 0.39, "Hf": 0.6, "Y": 0.0, "La": 0.0}, "threshold_shift_V": -1.754, "largest_force_left_eV_per_angstrom": 0.066, "dopants": {"La": {"effective_coordination_number": 5.67, "oxygen_bond_angstrom": 2.442, "share_of_its_oxygens_on_Si": 0.52, "share_of_its_oxygens_on_Hf": 0.48}, "Y": {"effective_coordination_number": 4.63, "oxygen_bond_angstrom": 2.256, "share_of_its_oxygens_on_Si": 0.69, "share_of_its_oxygens_on_Hf": 0.31}}, "Si_O_Si_bridges": 39, "oxygens_on_one_Si": 18, "O_O_bonds": 0}, "structure_from_the_learned_potentials": {"cell_angstrom": [10.5, 10.5, 29.0], "elements": "Si O O O O O Si Si Si O O Si O O O O Si O Si O O Si Si O O O Si O O Si O O Si Si O Si O Si O O Si Si Si O O O O O Si O O O O O O O O O Si O O O Si O Si O Si O O O Si O Hf Hf Hf O O O O O O O O O O O O Hf Hf Hf O O Hf Hf Hf O Hf Hf O Hf Hf O O O O O Hf O O O Hf Hf O Hf O O O Hf O Hf O O O O O O O O Hf O O O O O O Hf Hf Hf O Hf O O O O Y La O La Y O La O O O O O O O Y O Y La O O", "tags": "11100010111010010101100000010100011110001100100101010010101101101001010122221122211221111112112221212121112211112111221221111222221221212221112211111111111111111111", "positions_angstrom": [[7.259, 4.193, 16.206], [8.774, 5.242, 9.704], [6.806, 1.656, 9.919], [1.648, 9.165, 5.396], [3.771, 7.743, 5.018], [7.476, 1.032, 5.659], [0.722, 2.207, 13.568], [8.667, 5.42, 8.072], [4.282, 3.849, 16.577], [6.856, 10.452, 14.313], [7.698, 4.978, 12.311], [5.131, 8.196, 5.805], [10.007, 6.77, 13.308], [7.151, 5.95, 7.952], [3.136, 3.356, 6.962], [7.169, 6.966, 10.755], [9.757, 3.975, 6.05], [4.265, 0.201, 12.613], [4.71, 3.02, 6.934], [0.074, 1.416, 12.277], [1.954, 4.518, 9.018], [0.182, 9.459, 6.012], [2.316, 7.725, 5.715], [6.136, 0.165, 7.682], [9.752, 8.157, 5.675], [8.655, 4.036, 7.239], [6.038, 0.501, 6.122], [2.362, 0.901, 10.907], [9.465, 2.635, 5.245], [2.145, 5.825, 10.023], [4.958, 1.707, 5.996], [1.26, 6.576, 5.295], [10.224, 6.617, 5.86], [3.97, 0.861, 11.171], [10.09, 2.602, 14.666], [7.444, 5.404, 10.735], [7.346, 7.233, 13.83], [5.891, 5.716, 6.964], [1.317, 1.88, 8.263], [0.708, 3.971, 6.767], [5.718, 2.856, 9.96], [6.964, 5.633, 13.62], [0.189, 0.71, 8.422], [9.818, 6.382, 7.431], [3.374, 5.138, 16.929], [0.458, 9.828, 7.588], [9.933, 0.17, 5.296], [6.301, 4.316, 10.274], [9.016, 1.282, 6.013], [1.291, 3.671, 13.155], [6.062, 6.858, 5.79], [10.406, 0.351, 9.94], [9.345, 1.273, 7.633], [4.539, 5.926, 7.855], [3.241, 7.09, 9.629], [2.402, 7.455, 7.325], [7.169, 2.655, 16.034], [9.585, 5.311, 5.122], [0.849, 0.383, 11.306], [2.839, 5.381, 11.418], [4.741, 8.423, 7.376], [1.972, 1.275, 13.973], [8.888, 7.923, 13.673], [5.104, 2.772, 8.478], [6.327, 0.187, 9.305], [5.697, 9.625, 5.299], [1.774, 3.389, 7.832], [0.809, 6.659, 10.39], [5.662, 4.224, 6.364], [4.192, 2.77, 17.824], [3.788, 7.325, 8.132], [7.36, 9.603, 9.821], [4.459, 4.47, 23.542], [7.959, 9.722, 23.56], [6.209, 1.806, 22.445], [7.959, 0.69, 22.168], [2.683, 7.599, 20.121], [9.325, 8.728, 14.976], [6.21, 8.428, 23.929], [4.46, 3.217, 21.957], [7.962, 8.472, 21.975], [4.067, 10.297, 19.096], [7.99, 7.314, 18.279], [6.207, 5.617, 23.974], [6.206, 0.371, 23.981], [4.02, 3.328, 15.114], [8.515, 1.308, 17.855], [0.544, 8.325, 16.16], [4.712, 8.671, 19.827], [6.325, 6.147, 18.471], [6.438, 9.649, 19.702], [4.459, 0.69, 22.16], [0.817, 8.646, 19.95], [1.023, 3.547, 19.729], [4.458, 9.724, 23.557], [0.958, 0.691, 22.161], [0.959, 4.471, 23.547], [9.719, 5.994, 18.334], [4.461, 8.469, 21.973], [2.906, 0.993, 18.148], [7.957, 4.47, 23.545], [2.893, 4.728, 19.787], [2.709, 0.374, 23.978], [3.232, 0.247, 16.36], [6.292, 7.144, 20.305], [8.026, 4.828, 17.53], [2.71, 7.06, 22.454], [9.705, 3.178, 23.92], [9.724, 7.206, 20.327], [2.738, 2.107, 20.223], [4.409, 3.309, 19.922], [2.523, 6.346, 18.344], [9.712, 8.43, 23.93], [7.988, 8.555, 19.912], [10.196, 6.372, 16.241], [9.991, 1.976, 20.252], [7.959, 5.945, 22.162], [9.708, 1.808, 22.449], [0.635, 7.58, 18.276], [9.71, 7.061, 22.455], [2.711, 5.618, 23.975], [4.671, 7.24, 18.233], [1.004, 5.022, 18.2], [1.533, 10.233, 19.048], [5.964, 2.04, 20.359], [2.71, 3.178, 23.913], [0.954, 3.218, 21.963], [9.71, 0.373, 23.982], [2.709, 1.807, 22.443], [7.958, 3.218, 21.96], [5.956, 4.546, 19.457], [9.709, 5.618, 23.975], [0.96, 5.943, 22.161], [2.347, 5.865, 14.191], [0.959, 8.468, 21.973], [3.134, 10.237, 14.498], [0.959, 9.725, 23.556], [6.21, 7.06, 22.453], [6.208, 3.176, 23.914], [10.244, 0.761, 18.546], [1.65, 8.913, 14.517], [7.829, 4.952, 14.863], [4.46, 5.943, 22.156], [2.709, 8.43, 23.927], [3.931, 6.781, 15.347], [9.123, 8.26, 10.34], [4.369, 8.553, 14.14], [8.536, 0.768, 15.496], [0.055, 4.99, 14.581], [10.446, 10.089, 16.861], [7.862, 2.917, 19.441], [5.741, 4.824, 16.605], [8.532, 8.899, 12.429], [9.573, 9.766, 19.797], [1.139, 2.232, 18.139], [9.654, 4.51, 19.698], [0.816, 9.348, 11.706], [4.543, 2.449, 11.089], [6.164, 9.234, 12.913], [2.462, 7.592, 16.677], [3.45, 4.16, 13.137], [1.794, 7.441, 12.481], [4.818, 0.025, 10.038], [5.364, 5.509, 13.707]]}, "structure_after_r2SCAN": {"cell_angstrom": [10.5, 10.5, 29.0], "elements": "Si O O O O O Si Si Si O O Si O O O O Si O Si O O Si Si O O O Si O O Si O O Si Si O Si O Si O O Si Si Si O O O O O Si O O O O O O O O O Si O O O Si O Si O Si O O O Si O Hf Hf Hf O O O O O O O O O O O O Hf Hf Hf O O Hf Hf Hf O Hf Hf O Hf Hf O O O O O Hf O O O Hf Hf O Hf O O O Hf O Hf O O O O O O O O Hf O O O O O O Hf Hf Hf O Hf O O O O Y La O La Y O La O O O O O O O Y O Y La O O", "tags": "11100010111010010101100000010100011110001100100101010010101101101001010122221122211221111112112221212121112211112111221221111222221221212221112211111111111111111111", "positions_angstrom": [[7.841, 3.718, 16.122], [8.84, 5.302, 9.681], [6.994, 1.603, 9.77], [1.648, 9.165, 5.396], [3.771, 7.743, 5.018], [7.476, 1.032, 5.659], [1.211, 1.82, 13.61], [8.667, 5.42, 8.072], [4.87, 3.42, 16.443], [7.267, 9.876, 14.294], [8.069, 4.73, 12.205], [5.131, 8.196, 5.805], [10.489, 6.414, 13.342], [7.151, 5.95, 7.952], [3.136, 3.356, 6.962], [7.218, 6.873, 10.956], [9.757, 3.975, 6.05], [4.683, -0.048, 12.601], [4.71, 3.02, 6.934], [0.479, 1.037, 12.363], [2.002, 4.463, 9.015], [0.182, 9.459, 6.012], [2.316, 7.725, 5.715], [6.136, 0.165, 7.682], [9.752, 8.157, 5.675], [8.655, 4.036, 7.239], [6.038, 0.501, 6.122], [2.701, 0.6, 10.886], [9.465, 2.635, 5.245], [2.297, 5.693, 10.052], [4.958, 1.707, 5.996], [1.26, 6.576, 5.295], [10.224, 6.617, 5.86], [4.307, 0.617, 11.188], [10.609, 2.259, 14.709], [7.551, 5.33, 10.772], [7.821, 6.83, 13.916], [5.891, 5.716, 6.964], [1.317, 1.88, 8.263], [0.708, 3.971, 6.767], [5.867, 2.757, 9.899], [7.439, 5.255, 13.612], [0.189, 0.71, 8.422], [9.818, 6.382, 7.431], [3.973, 4.719, 16.796], [0.458, 9.828, 7.588], [9.933, 0.17, 5.296], [6.428, 4.223, 10.277], [9.016, 1.282, 6.013], [1.819, 3.243, 13.112], [6.062, 6.858, 5.79], [10.617, 0.298, 9.955], [9.345, 1.273, 7.633], [4.539, 5.926, 7.855], [3.274, 7.068, 9.64], [2.402, 7.455, 7.325], [7.689, 2.184, 15.959], [9.585, 5.311, 5.122], [1.166, 0.115, 11.235], [3.136, 5.186, 11.336], [4.741, 8.423, 7.376], [2.427, 0.867, 14.032], [9.345, 7.529, 13.712], [5.104, 2.772, 8.478], [6.599, 0.075, 9.246], [5.697, 9.625, 5.299], [1.774, 3.389, 7.832], [0.949, 6.445, 10.498], [5.662, 4.224, 6.364], [4.82, 2.354, 17.705], [3.788, 7.325, 8.132], [7.737, 9.531, 9.618], [5.149, 3.985, 23.438], [8.649, 9.238, 23.456], [6.899, 1.321, 22.341], [8.649, 0.206, 22.064], [3.354, 7.138, 20.016], [9.811, 8.32, 15.012], [6.9, 7.943, 23.825], [5.15, 2.732, 21.853], [8.652, 7.987, 21.871], [4.727, 9.812, 19.015], [8.653, 6.847, 18.177], [6.897, 5.132, 23.871], [6.896, -0.114, 23.877], [4.557, 2.942, 14.968], [9.164, 0.859, 17.77], [1.115, 7.896, 16.109], [5.386, 8.186, 19.719], [6.982, 5.689, 18.351], [7.112, 9.162, 19.581], [5.149, 0.205, 22.056], [1.489, 8.199, 19.851], [1.696, 3.086, 19.633], [5.148, 9.239, 23.453], [1.648, 0.206, 22.057], [1.649, 3.986, 23.444], [10.369, 5.535, 18.265], [5.151, 7.985, 21.87], [3.581, 0.544, 18.092], [8.647, 3.985, 23.442], [3.563, 4.272, 19.691], [3.399, -0.111, 23.874], [3.939, -0.17, 16.295], [6.969, 6.662, 20.197], [8.663, 4.342, 17.41], [3.4, 6.575, 22.35], [10.395, 2.693, 23.817], [10.401, 6.731, 20.229], [3.433, 1.635, 20.119], [5.089, 2.865, 19.821], [3.164, 5.905, 18.242], [10.402, 7.945, 23.827], [8.662, 8.084, 19.811], [10.794, 5.932, 16.192], [10.666, 1.506, 20.16], [8.649, 5.46, 22.058], [10.398, 1.324, 22.345], [1.275, 7.131, 18.189], [10.4, 6.576, 22.352], [3.401, 5.134, 23.871], [5.326, 6.774, 18.112], [1.666, 4.58, 18.124], [2.193, 9.779, 18.94], [6.63, 1.577, 20.253], [3.4, 2.694, 23.809], [1.644, 2.733, 21.859], [10.4, -0.112, 23.878], [3.399, 1.322, 22.34], [8.648, 2.733, 21.856], [6.619, 4.098, 19.356], [10.399, 5.134, 23.871], [1.65, 5.458, 22.057], [2.837, 5.53, 14.12], [1.649, 7.984, 21.87], [3.671, 9.893, 14.45], [1.649, 9.24, 23.452], [6.9, 6.576, 22.35], [6.898, 2.691, 23.81], [10.904, 0.318, 18.445], [2.128, 8.602, 14.47], [8.347, 4.47, 14.748], [5.15, 5.458, 22.053], [3.399, 7.946, 23.824], [4.501, 6.396, 15.246], [9.509, 8.064, 10.324], [4.707, 8.104, 13.857], [8.972, 0.282, 15.449], [0.607, 4.604, 14.524], [11.078, 9.659, 16.781], [8.525, 2.462, 19.348], [6.34, 4.368, 16.518], [8.975, 8.491, 12.451], [10.242, 9.297, 19.68], [1.813, 1.785, 18.049], [10.326, 4.038, 19.606], [1.101, 9.045, 11.472], [4.794, 2.24, 11.09], [6.585, 8.762, 12.781], [3.07, 7.198, 16.587], [3.909, 3.872, 13.03], [2.249, 7.244, 12.508], [5.169, -0.198, 10.067], [5.841, 5.138, 13.68]]}, "run_times": ["melt and quench of 2 cells with the learned potential PET-MAD, 64 runs (164 atoms): 2,555 to 6,030 s each on 4 vCPUs (AMD EPYC, Intel Xeon).", "r²SCAN relaxation, 128 runs (164 atoms): 91 to 1,056 s each on 16 vCPUs (AMD EPYC, Intel Xeon).", "HSE06 single point, 4 runs (164 atoms): 394 to 1,043 s each on 16 vCPUs (AMD EPYC, Intel Xeon)."]}